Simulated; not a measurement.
{"formula": "ErCo4B", "space_group": "P6/mmm", "property": "Bader charges", "method": {"name": "r²SCAN, with Bader's analysis of the density", "program": "our DFT code", "known_error": "In our tests on ten compounds of lanthanides with 4f in the core, our DFT code's charge on the lanthanide was 0.03 to 0.08 e higher than VASP's, and no other element's differed by more."}, "notes": ["Sites are numbered by element in the order of the structure's list, and are given only where an element's atoms differ by 0.05 e or more.", "A Bader charge is not an oxidation state: in a salt it's usually smaller, and in an alloy it also counts how the atoms share the space.", "Our own script averages the atoms' charges, and gives any maximum of the density on a bond between two like atoms of a non-metal or metalloid to those atoms.", "Electrons between the atoms, as in an electride, count as an atom's unless the density has a maximum there.", "The remaining notes are on the crystal's structure and ground state.", "Er is calculated as trivalent, with its 4f electrons held in the core, so their moment and levels are left out. Its PAW file is pslibrary's, regenerated with an added f projector that was set by agreement with VASP.", "r²SCAN puts the magnetic metals Cr, Fe and Co too low in energy beside many of their compounds, so one that has been made can seem unstable, most of all where that element is among its competing phases.", "r²SCAN can give a metal moments that are too large, or that the real one lacks, and can choose the wrong order."], "caution": "The crystal's structure or ground state is in some doubt; see the notes after the results.", "values": {"mean_charges_e": {"Er": 1.58, "Co": -0.27, "B": -0.5}, "charges_of_unlike_sites_e": {"Co1": -0.24, "Co2": -0.28}, "mean_basin_volumes_Å3": {"Er": 14.3, "Co": 12.5, "B": 8.2}}, "structure": {"cell": {"a": 4.982, "c": 6.748}, "sites": [["Er", "1a", 0, 0, 0], ["Er", "1b", 0, 0, 0.5], ["Co", "2c", "1/3", "2/3", 0], ["Co", "6i", 0.5, 0, 0.2857], ["B", "2d", "1/3", "2/3", 0.5]], "relaxed_in": "r²SCAN", "starting_structure": "a calculated one from the Materials Project"}, "ground_state": {"method": "r²SCAN", "program": "our DFT code", "energy_above_hull_meV_per_atom": 46, "magnetic_order_without_4f_moments": "ferromagnetic", "kind_of_order_is_decided_in_this_method": false}, "repeats": [{"of": "Bader's analysis", "report": ["The program critic2 divided VASP's r²SCAN density of our DFT code's structure among the atoms by Bader's method.", "Bader charges, in e, as each element's mean: Er +1.52, Co −0.25 and B −0.51.", "The f projector that our DFT code uses for Er was set by agreement with VASP, so the two codes aren't wholly independent here."]}], "notes_on_the_results": {"notes": ["The remaining notes are on the crystal's structure and ground state.", "The magnetic order is undecided, since no other order was obtained on this structure.", "A distortion to a lower symmetry strains the crystal by up to 1.3% and shifts atoms by up to 0.03 Å, which is averaged out in the structure that is given."]}, "run_times": {"this_property": ["Our DFT code, r²SCAN single point with Bader charges (12 atoms, 800 k-points, spin-polarised): 67 s on 16 vCPUs (AMD EPYC)."]}}